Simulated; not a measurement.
{"formula": "LiCaHg", "space_group": "Cmcm", "property": "optical response and colour of a metal", "method": {"name": "r²SCAN", "program": "dft", "known_error": "In our tests on 21 metals, its reflectance near 633 nm missed the measured one by 4 percentage points in the median, but by 19 to 28 in copper, TiN and AuAl₂, and in an earlier test by 38 in VN."}, "notes": ["The spectrum is that of independent particles, without local fields or spin–orbit coupling. The free electrons' damping isn't calculated, but taken as 0.1 eV. The transitions between bands are smeared by 0.1 eV, and their lifetimes, which would smooth peaks and dips, are left out.", "A reflectance is a flat surface's at normal incidence, and the colour is that of its mirror reflection in daylight. They and ε are means over polarisations. The film is free-standing and has that mean ε, and the sunlight is AM1.5G. The sphere is far smaller than the wavelength, and a value for a range is a mean over photon energy.", "The lowest plasmon is taken as the first energy at which ε₁ rises through zero with an ε₂ under 2, or under 5 if that zero is sharp. The strongest peak of energy loss can lie far higher."], "structure": {"cell": {"a": 4.488, "b": 11.057, "c": 5.965}, "sites": [["Li", "4a", 0, 0, 0], ["Ca", "4c", 0, 0.2991, 0.25], ["Hg", "4c", 0, 0.5913, 0.25]], "relaxed_in": "r²SCAN", "starting_structure": "a calculated one from the Open Quantum Materials Database"}, "values": {"unscreened_plasma_energy_of_free_electrons_eV": 3.89, "least_unscreened_plasma_energy_over_polarisations_eV": 2.81, "polarisation_of_plasmon_and_onset": "along a", "lowest_plasmon_eV": 4.03, "interband_onset_eV": null, "width_of_clear_window_above_plasmon_eV": 0.05, "reflectance_percent": {"450 nm": 75, "550 nm": 75, "633 nm": 75, "650 nm": 74}, "permittivity_at_633_nm": {"ε1": -14, "ε2": 11}, "interband_ε2": {"0.5 eV": 65, "0.75 eV": 70, "1 eV": 49, "1.25 eV": 24, "1.5 eV": 17, "2 eV": 9.8, "3 eV": 2.6, "5 eV": 2.6}, "plasmonic_quality_−ε1/ε2_at_633_nm": 1.3, "colour_CIELAB": {"L*": 90, "a*": -1, "b*": 0, "C*": 1}, "sunlight_absorbed_by_an_opaque_piece_percent": 24, "daylight_through_a_10_nm_film_percent": 40, "width_of_hyperbolic_range_eV": 0.0, "absorption_of_a_small_sphere_in_water_um2_per_um3": {"400 to 700 nm": 38, "700 to 1350 nm": 3.8}, "mean_interband_ε2_from_800_to_2500_nm": 45}, "ground_state": {"method": "r²SCAN", "program": "dft", "energy_above_hull_meV_per_atom": 0, "magnetic_order": "none"}, "notes_on_the_results": {"notes": ["The free electrons' plasma energy is 3.89 eV (5.0 along a, 2.8 along b and 3.5 along c). The plasmon is given for light polarised along a, where the crystal conducts best. With the transitions between bands, the lowest plasmon lies at 4.03 eV, where that polarisation's ε₁ rises through zero and ε₂, with the free electrons' part, is 0.95. By axis, the lowest plasmons are: 4.03 eV along a, 4.47 eV (a zero at 0.39 eV is too damped) along b and 6.76 eV along c.", "Up to 8 eV, the mean ε₂ of the transitions between bands has a local peak of 2.8 at 5.2 eV. For light polarised along a, the ε₂ of the transitions between bands is already over 1 at 0.3 eV, the lowest energy that is looked at, so no onset is given. But it falls under 1 higher up. Counting only energies below 5 eV, it stays there longest from 3.82 eV, and that stretch ends at 4.08 eV. It stays under 1 from the plasmon up to 4.08 eV, which is a clear window of 0.05 eV, less than the transitions are smeared by.", "At 633 nm, depending on the polarisation, it reflects 75% along a, 78% along b and 71% along c, a contrast of 7 points.", "Between 0.5 and 5 eV, a small sphere of it in water absorbs with its most prominent peak at 3.48 eV, where its cross-section for each volume is 156 μm² per μm³ and ε is −4.0 + 2.2i for the polarisation that absorbs most. The sphere's plasmon needs ε₁ near −3.5 and a small ε₂.", "From 4.48 eV to 7.21 eV, ε₁ is negative for one polarisation and positive for another, and that is the widest of several such stretches. But to count as hyperbolic it has to be larger in size than ε₂ in both, and no such range is 0.05 eV wide. Within that stretch it comes nearest at 5.59 eV, where ε is 0.73 + 1.8i along a, −0.51 + 2.9i along b and −0.81 + 2.0i along c."]}, "run_times": {"this_property": ["r²SCAN single point with independent-particle optics (6 atoms, 384 k-points, 86 bands, k·p interpolation between the k-points): 37 s on 4 vCPUs (AMD EPYC)."]}}